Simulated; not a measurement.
{"formula": "CaMn6AlGe5", "space_group": "Cm", "property": "magnetic ground state among collinear orders", "method": {"name": "r²SCAN", "program": "dft", "known_error": "On metals of V to Ni other than oxides and halides in our tests, it told rightly whether a magnet has a net moment or is an antiferromagnet in 82 of 96, made strong magnets' net moments 14% too large on average, and gave moments to 13 of 22 that have no magnetic order. Its competing phases and elements may have used any of our builds. Put on one zero, their energies agreed within 0.13 meV per atom in nine of ten, but about one magnetic run in fifty ended in another state."}, "notes": ["The moments are spins alone, and a site's is that within a sphere whose radius is about 0.4 of its atom's shortest bond.", "A label such as Mn2 counts that element's sites, in the structure's order.", "Plain r²SCAN's moments in the antiferromagnetic metals that we tested were about right where the measured ones are large, but 1 to 2 μB too high where those are about 2 μB or less. Plain r²SCAN also gives moments, small or large, to many metals that have no magnetic order.", "r²SCAN's large moments on Mn made several metals' volumes over 5% too large in our tests."], "caution": "Some of these results are doubtful; see the notes after them.", "values": {"magnetic_order": "antiferromagnetic", "kind_of_order_is_decided_in_this_method": true, "net_moment_μB_per_formula_unit": 0.0, "site_moments_μB": {"Mn2": [3.24, -3.24], "Mn4": [3.09, -3.09], "Mn1": [3.48, -3.48], "Mn3": [3.33, -3.33], "Ge1": [0.04, -0.04], "Ge2": [0.07, -0.07], "Ge5": [0.14, -0.14], "Ge3": [0.08, -0.08], "Ge4": [0.15, -0.15]}, "list_of_orders": [{"order": "the ground state's order (spins opposed in 1/3 of the Mn–Mn pairs at 2.69 Å and none at 4.09 Å)", "energy_meV_per_magnetic_atom": -54}, {"order": "parallel spins", "energy_meV_per_magnetic_atom": 0}, {"order": "spins opposed in 1/3 of the Mn–Mn pairs at 2.69 Å and 1/3 at 4.09 Å", "energy_meV_per_magnetic_atom": 2.5}, {"order": "spins opposed in 2/3 of the Mn–Mn pairs at 2.69 Å and all at 4.09 Å", "energy_meV_per_magnetic_atom": 7.3}]}, "structure": {"cell": {"a": 9.272, "b": 5.422, "c": 8.194, "beta": 90}, "sites": [["Ca", "2a", 0, 0, 0], ["Mn", "2a", 0.499, 0, 0.7315], ["Mn", "2a", 0.4997, 0, 0.2443], ["Mn", "4b", 0.2508, 0.249, 0.7413], ["Mn", "4b", 0.2521, 0.2501, 0.2371], ["Al", "2a", 0.0055, 0, 0.3537], ["Ge", "2a", 0.0058, 0, 0.6564], ["Ge", "2a", 0.3225, 0, 0.4846], ["Ge", "2a", 0.335, 0, 0.9918], ["Ge", "2a", 0.662, 0, 0.9933], ["Ge", "2a", 0.6735, 0, 0.4823]], "relaxed_in": "r²SCAN", "starting_structure": "a calculated one, made by putting other elements into a structure from the Materials Project or the Crystallography Open Database and relaxing it with the learned potential PET-OMat"}, "ground_state": {"method": "r²SCAN", "program": "dft", "energy_above_hull_meV_per_atom": 96}, "notes_on_the_results": {"notes": ["By their coarse meshes of k-points, the list's energies can be several meV off.", "The crystal's relaxation began in space group P6mm with 13 atoms in the primitive cell, and didn't keep that symmetry.", "Spins are opposed in all of the Mn2–Mn4 pairs at 2.67 Å and in all of the Mn1–Mn3 pairs at 2.67 Å. The spins form (100) layers 2.3 Å apart, two up and two down.", "This is the lowest state found from 24 collinear starts. The list's distances and energies, per Mn, are from rougher runs with fewer k-points, on one structure close to the final one. With the two compared states relaxed and with the full k-points, this state lies 53 meV per Mn below parallel spins. The list leaves out further states, from +18.6 up.", "By our own fit to the orders' energies, the couplings compete. So a non-collinear order, which this search leaves out, may be lower."]}}